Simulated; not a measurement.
{"material": "amorphous SiO₂/largely crystalline HfO₂ with an oxide layer of 50% La and 50% Sr", "family": "dipole layers between amorphous silica and largely crystalline hafnia", "design": {"dopant": "La", "codopant": "Sr", "share": 50}, "added_cations_1e14_per_cm2": {"La": 3.63, "Sr": 3.63}, "method": "Learned potentials made this structure. NEP89 quenched the two films, and PET-MAD relaxed them, and then, with every mass set to 25 u, melted the middle of the stack at 5000 K, held it at 3200 K for 4.5 ps, cooled it to 1400 K in 9 ps and then to 100 K, and relaxed it. r²SCAN at 500 eV (PAW, Γ point, dipole correction) then relaxed it for up to 12 steps, towards 0.12 eV/Å. Atoms tagged 0 stayed where the potentials put them, and those tagged 2 moved as one body. The undoped stacks' and crystalline oxides' values were calculated beforehand in the DFT code, with the same PAW files. A threshold shift is the vacuum step of a blank, which is the same stack with a layer of HfO₂, less this stack's.", "check_against_measurements": "This method missed its check: for six elements, differences between mean shifts were 0.32 V off, where 0.25 was allowed and predicting no change gives 0.44. That supports a large change's direction, and not its size. The other quantities are unchecked. Measured with Sr alone, in other stacks: the most negative of five caps of unknown dose (Kirsch et al., Applied Physics Letters, 2008), whose shifts were 0.25 to 0.6 V in size (Sivasubramani et al., VLSI Symposium 2007).", "limits": "There is no silicon channel, gate metal or fixed charge, and the layer was put at the interface by hand. The potentials have no explicit long-range electrostatics. PET-MAD's energies favour large dipoles more than r²SCAN's do, so it probably exaggerates differences between layers. The slab's free faces can set its gap. The melt's height is fixed by an assumed volume for each oxide, which the added thickness mostly repeats.", "note": "This is one small glass. Its step scatters from glass to glass by 0.6 to 1.2 V, depending on the layer, so only the mean of many is a prediction. A state's shares are as the DFT code divides it among the atoms, and another division would give other shares.", "zero_of_the_shifts": "The blank only adds HfO₂ to HfO₂, which should shift nothing, yet its vacuum step lies 0.26 ± 0.05 V from that of the stack with no layer, for an unknown cause. So the zero of these shifts is unsure by about that much, and those from the blank were mostly more negative than the measured ones.", "threshold_shift_of_all_cells_V": {"mean": -0.976, "standard_error": 0.083, "cells": 127, "mean_from_the_stack_with_no_layer": -0.716}, "r2SCAN": {"vacuum_step_hafnia_less_silica_eV": -0.745, "slab_gap_eV": 4.103, "highest_filled_state_shares": {"O": 0.95, "Si": 0.0, "Hf": 0.03, "Sr": 0.0, "La": 0.01}, "lowest_empty_state_shares": {"O": 0.42, "Si": 0.0, "Hf": 0.57, "Sr": 0.0, "La": 0.01}, "threshold_shift_V": -0.9, "largest_force_left_eV_per_angstrom": 0.808, "dopants": {"La": {"effective_coordination_number": 4.22, "oxygen_bond_angstrom": 2.391, "share_of_its_oxygens_on_Si": 0.74, "share_of_its_oxygens_on_Hf": 0.32}, "Sr": {"effective_coordination_number": 5.96, "oxygen_bond_angstrom": 2.537, "share_of_its_oxygens_on_Si": 0.59, "share_of_its_oxygens_on_Hf": 0.55}}, "Si_O_Si_bridges": 40, "oxygens_on_one_Si": 16, "O_O_bonds": 0}, "structure_from_the_learned_potentials": {"cell_angstrom": [10.5, 10.5, 29.0], "elements": "O Si Si O O Si Si O O Si O O Si O O O O O Si O O O O O O O O O Si O O Si O O O Si Si O O O Si O O O Si O O Si O O Si Si Si O Si O O O O Si O O Si Si Si O Si Si O O O O O O Hf O Hf Hf O O O O Hf Hf O Hf O O O O O O Hf Hf O O Hf Hf O O Hf O O Hf Hf O O O O Hf Hf O O Hf O O Hf O O O O O Hf O O Hf O Hf O Hf O O O O Hf O O O Hf O O O O Hf Sr O O Sr O Sr La O O O O O La Sr La O La O", "tags": "011101000001011010001111010101010000000011110111101000111001010111011001112211222121221112221211221122122221111211211122121212111222221211221121111111111111111111", "positions_angstrom": [[0.079, 10.281, 7.599], [1.617, 2.111, 13.682], [5.899, 0.145, 12.2], [0.705, 3.451, 9.743], [1.404, 2.57, 7.395], [7.115, 3.667, 8.922], [5.028, 10.358, 6.963], [2.867, 2.865, 5.285], [10.083, 4.404, 7.619], [9.795, 4.608, 6.007], [2.537, 8.238, 8.367], [8.673, 3.379, 9.118], [1.362, 2.436, 5.774], [5.917, 10.391, 13.765], [4.566, 0.969, 11.766], [9.0, 10.304, 5.44], [0.02, 7.485, 12.474], [5.268, 10.115, 8.542], [1.043, 3.939, 8.195], [8.203, 4.44, 5.656], [8.43, 5.918, 13.229], [6.084, 7.702, 9.142], [9.041, 2.838, 11.519], [0.294, 9.265, 9.787], [4.459, 1.349, 6.66], [9.88, 1.116, 9.809], [0.972, 0.906, 5.383], [8.078, 9.568, 9.345], [0.024, 10.211, 5.962], [2.36, 6.119, 12.46], [4.045, 9.175, 6.43], [7.338, 2.593, 11.669], [6.815, 3.069, 7.439], [0.403, 8.743, 5.44], [2.076, 5.134, 7.8], [9.358, 0.05, 8.651], [3.682, 5.298, 8.022], [0.218, 3.483, 5.247], [10.279, 6.094, 5.558], [7.656, 1.917, 5.32], [5.75, 6.227, 9.798], [4.075, 4.395, 13.611], [5.995, 9.458, 11.043], [2.846, 1.869, 14.643], [0.621, 7.326, 6.18], [4.235, 5.575, 9.515], [6.936, 3.352, 13.008], [6.436, 9.244, 9.486], [7.332, 0.97, 11.851], [2.228, 7.192, 5.97], [1.507, 7.286, 11.768], [4.264, 2.882, 6.131], [7.805, 0.562, 6.185], [8.265, 0.832, 7.73], [9.282, 6.244, 16.31], [6.532, 2.958, 10.29], [6.752, 5.225, 8.965], [6.435, 10.212, 6.181], [4.238, 3.925, 7.388], [2.567, 4.918, 13.565], [4.31, 6.599, 7.269], [1.234, 6.879, 10.207], [3.308, 7.849, 6.979], [9.761, 2.727, 10.047], [1.015, 8.002, 9.041], [8.343, 8.549, 13.38], [7.058, 3.302, 5.868], [9.262, 7.238, 13.545], [2.21, 8.743, 11.849], [5.545, 3.432, 5.252], [0.199, 7.421, 7.765], [0.286, 2.094, 14.72], [9.28, 6.927, 20.204], [4.22, 3.671, 20.094], [4.23, 3.724, 22.227], [0.348, 3.727, 23.702], [5.403, 8.94, 19.304], [5.695, 6.375, 16.911], [5.645, 5.479, 21.745], [3.116, 5.474, 21.939], [2.79, 0.223, 23.75], [7.771, 6.868, 16.417], [6.893, 1.973, 23.328], [10.46, 5.562, 19.376], [8.367, 5.475, 21.94], [6.894, 8.973, 23.328], [5.654, 8.365, 17.418], [4.815, 7.022, 15.198], [5.947, 6.257, 11.357], [8.039, 7.223, 23.752], [5.599, 3.727, 23.7], [5.642, 1.977, 21.742], [3.406, 5.461, 19.341], [1.645, 8.972, 23.329], [9.861, 3.728, 20.19], [9.439, 2.506, 17.92], [1.644, 5.473, 23.33], [4.231, 7.224, 22.229], [9.118, 10.218, 16.869], [9.962, 7.052, 15.024], [1.644, 1.973, 23.328], [0.348, 0.227, 23.701], [6.945, 2.737, 18.91], [9.481, 3.724, 22.228], [9.48, 7.226, 22.228], [0.348, 7.229, 23.704], [0.394, 1.978, 21.744], [7.315, 1.82, 16.449], [1.555, 0.115, 19.605], [8.147, 0.911, 18.186], [7.262, 5.95, 19.995], [3.117, 8.973, 21.94], [4.014, 7.392, 20.176], [7.713, 3.672, 17.213], [8.04, 0.223, 23.75], [8.376, 5.151, 18.549], [0.236, 0.371, 15.892], [1.696, 4.346, 18.972], [2.789, 7.221, 23.752], [3.116, 1.976, 21.939], [5.63, 5.575, 18.828], [8.366, 8.975, 21.94], [2.74, 0.383, 17.95], [2.79, 3.723, 23.753], [1.579, 6.887, 19.613], [9.48, 0.225, 22.227], [3.224, 8.925, 18.352], [5.244, 1.947, 19.504], [4.214, 1.703, 17.798], [4.229, 0.225, 22.227], [5.598, 0.228, 23.7], [0.395, 5.479, 21.745], [8.366, 1.975, 21.938], [5.598, 7.227, 23.703], [2.177, 8.697, 20.045], [0.394, 8.977, 21.744], [1.911, 9.882, 16.351], [9.365, 0.653, 19.864], [6.895, 5.473, 23.329], [5.645, 8.977, 21.745], [6.885, 7.781, 19.812], [0.012, 6.283, 17.396], [8.04, 3.723, 23.752], [0.242, 2.006, 19.485], [5.193, 2.311, 14.863], [1.515, 3.695, 13.138], [0.016, 9.938, 14.226], [9.412, 3.867, 13.715], [1.354, 1.186, 12.342], [7.152, 9.24, 15.503], [6.001, 5.72, 13.481], [6.481, 0.145, 18.984], [2.014, 5.512, 14.964], [4.217, 0.139, 20.109], [1.208, 1.625, 17.575], [6.239, 4.525, 16.101], [2.773, 0.136, 10.84], [1.286, 3.868, 16.598], [9.813, 10.0, 12.183], [3.562, 5.978, 17.429], [2.608, 7.521, 16.036], [9.174, 4.618, 15.98]]}, "structure_after_r2SCAN": {"cell_angstrom": [10.5, 10.5, 29.0], "elements": "O Si Si O O Si Si O O Si O O Si O O O O O Si O O O O O O O O O Si O O Si O O O Si Si O O O Si O O O Si O O Si O O Si Si Si O Si O O O O Si O O Si Si Si O Si Si O O O O O O Hf O Hf Hf O O O O Hf Hf O Hf O O O O O O Hf Hf O O Hf Hf O O Hf O O Hf Hf O O O O Hf Hf O O Hf O O Hf O O O O O Hf O O Hf O Hf O Hf O O O O Hf O O O Hf O O O O Hf Sr O O Sr O Sr La O O O O O La Sr La O La O", "tags": "011101000001011010001111010101010000000011110111101000111001010111011001112211222121221112221211221122122221111211211122121212111222221211221121111111111111111111", "positions_angstrom": [[0.079, 10.281, 7.599], [1.836, 1.67, 13.69], [5.948, 0.056, 12.094], [0.718, 3.446, 9.737], [1.404, 2.57, 7.395], [7.149, 3.637, 8.933], [5.028, 10.358, 6.963], [2.867, 2.865, 5.285], [10.083, 4.404, 7.619], [9.795, 4.608, 6.007], [2.537, 8.238, 8.367], [8.701, 3.299, 9.102], [1.362, 2.436, 5.774], [6.032, 10.161, 13.599], [4.608, 0.884, 11.794], [9.0, 10.304, 5.44], [0.234, 7.453, 12.446], [5.268, 10.115, 8.542], [1.043, 3.939, 8.195], [8.203, 4.44, 5.656], [8.654, 5.588, 12.607], [6.121, 7.667, 9.063], [9.128, 2.75, 11.536], [0.469, 9.214, 9.886], [4.459, 1.349, 6.66], [9.906, 1.072, 9.808], [0.972, 0.906, 5.383], [8.113, 9.531, 9.316], [0.024, 10.211, 5.962], [2.115, 5.574, 12.189], [4.045, 9.175, 6.43], [7.431, 2.525, 11.662], [6.815, 3.069, 7.439], [0.403, 8.743, 5.44], [2.076, 5.134, 7.8], [9.358, 0.05, 8.651], [3.682, 5.298, 8.022], [0.218, 3.483, 5.247], [10.279, 6.094, 5.558], [7.656, 1.917, 5.32], [5.781, 6.217, 9.778], [4.221, 4.236, 13.328], [5.984, 9.399, 10.945], [3.101, 1.565, 14.624], [0.621, 7.326, 6.18], [4.266, 5.559, 9.502], [6.987, 3.205, 13.012], [6.45, 9.206, 9.411], [7.369, 0.893, 11.745], [2.228, 7.192, 5.97], [1.61, 6.975, 11.626], [4.264, 2.882, 6.131], [7.805, 0.562, 6.185], [8.265, 0.832, 7.73], [9.063, 5.868, 15.996], [6.594, 2.944, 10.313], [6.799, 5.198, 8.99], [6.435, 10.212, 6.181], [4.238, 3.925, 7.388], [2.647, 4.464, 13.254], [4.31, 6.599, 7.269], [1.175, 6.703, 10.085], [3.308, 7.849, 6.979], [9.802, 2.686, 10.043], [1.035, 7.956, 9.05], [8.346, 8.186, 13.069], [7.058, 3.302, 5.868], [9.319, 6.921, 13.151], [2.654, 8.178, 11.724], [5.545, 3.432, 5.252], [0.199, 7.421, 7.765], [0.595, 2.012, 14.728], [9.116, 6.497, 19.929], [4.052, 3.336, 19.859], [4.041, 3.385, 21.971], [0.159, 3.388, 23.446], [5.269, 8.554, 19.143], [5.559, 6.081, 16.702], [5.456, 5.14, 21.489], [2.927, 5.135, 21.683], [2.601, -0.116, 23.494], [7.558, 6.543, 15.952], [6.705, 1.634, 23.072], [10.307, 5.21, 19.005], [8.178, 5.135, 21.684], [6.706, 8.633, 23.072], [5.594, 8.024, 17.293], [4.519, 6.632, 15.083], [5.942, 6.304, 11.34], [7.85, 6.883, 23.496], [5.41, 3.388, 23.444], [5.454, 1.638, 21.486], [3.233, 5.157, 19.189], [1.456, 8.632, 23.073], [9.626, 3.391, 19.877], [9.32, 1.929, 17.555], [1.455, 5.134, 23.074], [4.042, 6.885, 21.973], [8.973, 9.764, 16.991], [9.846, 6.611, 14.694], [1.455, 1.634, 23.072], [0.16, -0.112, 23.445], [6.755, 2.371, 18.67], [9.293, 3.385, 21.972], [9.292, 6.886, 21.972], [0.159, 6.889, 23.448], [0.205, 1.638, 21.488], [7.161, 1.33, 16.274], [1.327, -0.26, 19.276], [7.936, 0.476, 18.143], [7.114, 5.554, 19.74], [2.928, 8.634, 21.684], [3.815, 7.112, 19.922], [7.581, 3.229, 16.932], [7.851, -0.117, 23.494], [8.162, 4.799, 18.198], [-0.197, 0.46, 16.02], [1.551, 3.984, 18.802], [2.6, 6.882, 23.496], [2.927, 1.636, 21.683], [5.405, 5.313, 18.624], [8.177, 8.635, 21.684], [2.529, -0.013, 17.627], [2.601, 3.384, 23.497], [1.393, 6.547, 19.361], [9.291, -0.114, 21.971], [2.92, 8.514, 17.963], [5.043, 1.592, 19.279], [3.942, 1.417, 17.592], [4.041, -0.115, 21.971], [5.409, -0.111, 23.444], [0.206, 5.139, 21.489], [8.178, 1.636, 21.682], [5.409, 6.888, 23.447], [1.981, 8.379, 19.768], [0.206, 8.638, 21.488], [1.396, 9.732, 16.053], [9.219, 0.358, 19.721], [6.706, 5.134, 23.073], [5.456, 8.638, 21.489], [6.738, 7.393, 19.695], [-0.243, 6.048, 17.094], [7.851, 3.384, 23.496], [0.108, 1.725, 19.253], [5.421, 1.919, 14.577], [1.892, 3.058, 12.75], [-1.144, 10.468, 14.326], [10.052, 3.901, 13.604], [1.45, 0.488, 12.606], [7.382, 9.081, 15.235], [6.145, 5.503, 13.393], [6.262, -0.182, 18.989], [1.904, 4.906, 14.659], [3.929, -0.268, 19.834], [1.167, 1.45, 17.462], [6.029, 4.129, 16.013], [2.889, -0.279, 10.935], [2.54, 3.227, 16.46], [9.614, 9.944, 12.206], [3.288, 5.546, 17.241], [2.251, 7.052, 15.846], [8.86, 4.282, 15.658]]}, "run_times": ["melt and quench of 2 cells with the learned potential PET-MAD, 64 runs (162 atoms): 2,197 to 5,242 s each on 4 vCPUs (AMD EPYC, Intel Xeon).", "r²SCAN relaxation, 128 runs (162 atoms): 117 to 1,333 s each on 16 vCPUs (AMD EPYC, Intel Xeon).", "HSE06 single point, 4 runs (162 atoms): 443 to 691 s each on 16 vCPUs (AMD EPYC)."]}